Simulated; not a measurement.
{"formula": "La2PdGa10", "space_group": "I4/mmm", "property": "relaxed structure and formation energy", "method": {"name": "r²SCAN", "program": "dft", "known_error": "On alloys and other crystals with few anions or none in our tests, it missed measured formation enthalpies by 0.05 eV per atom and volumes by 1.5% on average. Its competing phases and elements may have used any of our builds. Put on one zero, their energies agreed within 0.13 meV per atom in nine of ten, but about one magnetic run in fifty ended in another state."}, "notes": ["A learned potential took the relaxation's first steps, and DFT finished it. No distortion of lower symmetry was looked for, except any that an order of spins or orbitals brings, so the crystal may be unstable against one.", "The hull is built from a list of measured and predicted phases of these elements, in the same method. Most of those were relaxed by a learned potential and then loosely by DFT, which in a few left the potential's cell as it was.", "In our tests the cohesive energies of 22 transition metals missed by 0.4 eV per atom on average, and a compound carries its elements' errors in proportion.", "The states at the Fermi level are averaged over about 0.1 eV.", "A label such as Ga1 counts that element's sites, in the structure's order.", "The formation energy is relative to double hcp La, fcc Pd (ferromagnetic in r²SCAN, unlike the real metal; the moments lower that metal by about 10 meV per Pd atom) and α-Ga.", "Our list of phases has no other structure of this formula, so none was compared."], "values": {"formation_energy_eV_per_atom": -0.587, "energy_above_hull_meV_per_atom": 0, "cohesive_energy_eV_per_atom": 3.69, "band_gap_eV": 0.0, "states_at_fermi_level_per_eV_per_atom": 0.24, "unenhanced_sommerfeld_coefficient_mJ_per_K2_per_mol_of_atoms": 0.56, "density_g_per_cm3": 7.07, "volume_Å3_per_atom": 19.54, "magnetic_order": "none", "dimensions_of_bonding": 3, "is_polar": false, "nearest_neighbours_Å": {"Ga–Ga": 2.44, "Pd–Ga": 2.58, "La–Ga": 3.3}, "neighbours": {"La": "16 Ga (8 at 3.30, 4 at 3.41 and 4 at 3.52 Å)", "Pd": "8 Ga at 2.58 Å [cube]", "Ga1": "8 Ga (4 at 2.60 and 4 at 3.12 Å) and 4 La at 3.52 Å [distorted cuboctahedron]", "Ga2": "5 Ga (1 at 2.44 and 4 at 2.60 Å) and 4 La at 3.41 Å", "Ga3": "5 Ga (1 at 2.44 and 4 at 2.61 Å) and 4 La at 3.30 Å", "Ga4": "2 Pd at 2.58 Å, 7 Ga (2 at 2.61, 1 at 2.65 and 4 at 3.12 Å) and 2 La at 3.30 Å"}, "shortest_distances_of_other_pairs_Å": {"La–Pd": 3.77}, "lowest_mixture_of_other_formulas": [{"formula": "LaPdGa6", "space_group": "P4/mmm", "share_of_atoms": 0.615, "formation_energy_eV_per_atom": -0.581, "structure_is_from": "the Materials Project"}, {"formula": "LaGa3", "space_group": "C2/m", "share_of_atoms": 0.205, "formation_energy_eV_per_atom": -0.682, "structure_is_by_analogy": true}, {"formula": "LaGa6", "space_group": "C2/m", "share_of_atoms": 0.179, "formation_energy_eV_per_atom": -0.419, "structure_is_from": "our own calculations"}], "energy_above_that_mixture_meV_per_atom": -14}, "structure": {"cell": {"a": 4.416, "c": 26.056}, "sites": [["La", "4e", 0, 0, 0.1448], ["Pd", "2a", 0, 0, 0], ["Ga", "4d", 0, 0.5, 0.25], ["Ga", "4e", 0, 0, 0.3025], ["Ga", "4e", 0, 0, 0.3961], ["Ga", "8g", 0, 0.5, 0.0509]], "relaxed_in": "r²SCAN", "before_relaxation": {"source": "a calculated one, made by putting other elements into a structure from the Materials Project or the Crystallography Open Database and relaxing it with the learned potential PET-OMat", "space_group": "I4/mmm", "cell": {"a": 4.46, "c": 26.429}, "sites": [["La", "4e", 0, 0, 0.1444], ["Pd", "2a", 0, 0, 0], ["Ga", "4d", 0, 0.5, 0.25], ["Ga", "4e", 0, 0, 0.3023], ["Ga", "4e", 0, 0, 0.3955], ["Ga", "8g", 0, 0.5, 0.0508]]}}, "notes_on_the_results": {"notes": ["The relaxed crystal is itself among the listed phases, one built by analogy with a form of Ce₂PdGa₁₀.", "No lower state came from starting with parallel or opposed spins."]}, "run_times": {"relaxation_and_ground_state": ["The learned potential PET-MAD, first guess at the structure, which DFT may not use (13 atoms): 8 s on 4 vCPUs (Intel Xeon).", "r²SCAN single point, 7 runs (13 atoms): from 12 s (128 k-points, light settings) to 27 s (128 k-points, spin-polarised, light settings) on 4 vCPUs (AMD EPYC), summing to 2.2 min.", "r²SCAN single point, 4 runs (26 atoms, spin-polarised, light settings): from 13 s (64 k-points) to 24 s (100 k-points) on 16 vCPUs (AMD EPYC), summing to 69 s.", "r²SCAN relaxation (13 atoms, 144 k-points, 5 steps): 10 s on 16 vCPUs (AMD EPYC).", "r²SCAN single point with band energies (13 atoms, 243 k-points, bands at 127 k-points): 16 s on 16 vCPUs (AMD EPYC).", "Together these used 35 vCPU-minutes."]}}